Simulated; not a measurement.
{"formula": "BaPtAuBiSb", "space_group": "P2_1/m", "property": "orbital make-up of the electronic states", "method": {"name": "r²SCAN+rVV10, with Löwdin's projections of the states", "program": "our DFT code", "known_error": "In our tests on 61 crystals, our DFT code and VASP agreed within 0.05 eV on a centre and 1 point on a share nine times in ten, but another choice of orbitals often changes a share by 10 to 60% of itself, and typically moves a centre by 0.1 eV, or by 0.3 for an early metal's d and 0.7 for a metal's p."}, "notes": ["Our DFT code projects the states on free atoms' orbitals, made orthogonal by Löwdin's method, and our own script averages over energy, so counts and shares are approximate.", "A shell's centre is the mean energy of the middle 80% of its filled states, over all its element's atoms, and its marks are the means around their 10% and 90% points. Its count includes its share of the bonds, so a formally empty shell has one too.", "Energies are from the Fermi level, and states are counted down to −12 eV, or −17 for Ba 5p, Bi 6s, Bi 6p, Sb 5s and Sb 5p. A shell may have gaps between its marks, so its centre is a mean and needn't be a level. Weight in a distant band can pull a mark far out, and the centre too.", "Densities of states are of both spins, and are converged to about 5%, except beside narrow peaks and in dips. Those at the Fermi level are averaged over about 0.1 eV, so beside a steep edge they take in its tail.", "The rest of the states lies in shells that aren't named, such as most elements' outer s, or in no orbital, as between the atoms. Most metals' empty p shells aren't projected on, so their neighbours' counts and shares take in part of that weight.", "The empty d shell of Ba is projected on for the shares, and not for the counts.", "The d shell of Ba is wide enough to take in part of the neighbours' states, so its weight at the Fermi level can be too high."], "structure": {"cell": {"a": 4.904, "b": 4.895, "c": 10.82, "beta": 90.17}, "sites": [["Ba", "2e", 0.2486, 0.25, 0.2392], ["Pt", "2e", 0.2503, 0.25, 0.6263], ["Au", "2e", 0.7579, 0.25, -0.0002], ["Bi", "2e", 0.7498, 0.25, 0.5003], ["Sb", "2e", 0.2567, 0.25, 0.8673]], "relaxed_in": "r²SCAN+rVV10", "starting_structure": "a calculated one from the Open Quantum Materials Database"}, "values": {"filled_shells": {"Ba 5p": {"electrons_per_atom": 6.0, "centre_eV": -13.7, "lower_mark_eV": -13.9, "upper_mark_eV": -13.0}, "Pt 5d": {"electrons_per_atom": 9.1, "centre_eV": -3.34, "lower_mark_eV": -4.8, "upper_mark_eV": -1.7}, "Au 5d": {"electrons_per_atom": 9.7, "centre_eV": -4.62, "lower_mark_eV": -5.6, "upper_mark_eV": -3.1}, "Bi 6s": {"electrons_per_atom": 1.8, "centre_eV": -11.13, "lower_mark_eV": -12.8, "upper_mark_eV": -4.7}, "Bi 6p": {"electrons_per_atom": 3.4, "centre_eV": -3.38, "lower_mark_eV": -6.6, "upper_mark_eV": -0.6}, "Sb 5s": {"electrons_per_atom": 1.8, "centre_eV": -9.65, "lower_mark_eV": -10.7, "upper_mark_eV": -3.3}, "Sb 5p": {"electrons_per_atom": 3.9, "centre_eV": -3.25, "lower_mark_eV": -5.9, "upper_mark_eV": -0.6}}, "states_at_the_fermi_level_per_eV_per_atom": 0.33, "mean_states_per_eV_per_atom_in_ranges_from_the_fermi_level": {"−1.5 to 0 eV": 0.51, "−0.3 to 0 eV": 0.39, "0 to 0.3 eV": 0.29, "0 to 1.5 eV": 0.29}, "shares_at_the_fermi_level_percent": {"Sb 5p": 24, "Bi 6p": 24, "Pt 5d": 15, "Ba 5d": 15, "Au 5d": 6, "Bi 6s": 2, "Sb 5s": 2, "the rest": 14}, "states_at_the_fermi_level_per_eV_per_atom_of_its_element": {"Ba 5d": 0.24, "Pt 5d": 0.25, "Au 5d": 0.093, "Bi 6s": 0.032, "Bi 6p": 0.4, "Sb 5s": 0.027, "Sb 5p": 0.4}}, "ground_state": {"method": "r²SCAN+rVV10", "program": "our DFT code", "energy_above_hull_meV_per_atom": 8, "magnetic_order": "none"}, "notes_on_the_results": {"notes": ["Within 1.5 eV of the Fermi level the density of states, per eV and atom and averaged over about 0.1 eV, is highest (0.63) at −0.85 eV. Within 1.5 eV of the Fermi level it is lowest (0.21) at +1.00 eV.", "These states are calculated without spin–orbit coupling, which would split Au 5d, Ba 5p, Bi 6p, Pt 5d and Sb 5p.", "The remaining notes are on the crystal's structure and ground state.", "The crystal's structure is within 0.1 Å of space group P4/nmm."]}, "run_times": {"this_property": ["Our DFT code, r²SCAN+rVV10 single point with density of states, 2 runs (10 atoms, 196 k-points, 1,176-point k-mesh for the density of states): 43 to 46 s each on 16 vCPUs (AMD EPYC).", "Of these, the runs added for the analysis of the shells (methods run: r²SCAN+rVV10) used 12 vCPU-minutes.", "Of these, the runs added for the analysis of the Fermi level (methods run: r²SCAN+rVV10) used 11 vCPU-minutes.", "A calculation may also rest on runs that weren't added for it."]}}